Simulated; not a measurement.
{"formula": "MgMn2Sb4O12", "space_group": "P1", "property": "effective masses", "method": {"name": "r²SCAN+U without spin–orbit coupling or phonons, as the bare bands' conductivity masses, averaged over each edge's carriers at 300 K", "program": "The DFT code and BoltzTraP2 26.3.1"}, "notes": ["A carrier's mass is the harmonic mean over directions.", "The distance to the next band is the least at one k-point, among the states within 0.1 eV of the edge.", "A density-of-states mass is that of one band with both spins which would hold as many carriers.", "The moments are held in their order, which a real crystal may have lost at 300 K. Another order, even of nearly the same energy, can halve or double a heavy mass.", "These masses can depend strongly on the U, and with the same U two codes differed by a quarter in one of our tests. Real carriers in such a crystal may hop as small polarons, which are left out.", "Coordinates of k are in the reciprocal axes of the conventional cell.", "The remaining notes are on the crystal's structure and ground state.", "In our tests on oxides, the gap in r²SCAN with a U missed measured ones by 0.5 eV on average, and was about as often too wide as too narrow.", "r²SCAN+U can choose the wrong magnetic order, or give one to a crystal that really has none."], "caution": "Some of these results are doubtful; see the notes after them.", "structure": {"cell": {"a": 6.367, "b": 6.115, "c": 6.918, "alpha": 71.71, "beta": 77.4, "gamma": 87.8}, "sites": [["Mg", "1a", -0.0069, -0.0212, 0.0218], ["Mn", "1a", 0.0669, 0.4149, 0.4944], ["Mn", "1a", 0.5996, 0.2929, 0.8404], ["Sb", "1a", 0.0235, 0.4808, 0.9946], ["Sb", "1a", 0.3272, 0.8578, 0.6644], ["Sb", "1a", 0.4313, 0.7499, 0.1636], ["Sb", "1a", 0.6779, 0.1714, 0.3521], ["O", "1a", 0.0149, 0.8086, 0.8036], ["O", "1a", -0.0007, 0.1691, 0.2211], ["O", "1a", 0.0621, 0.6417, 0.1903], ["O", "1a", 0.2609, 0.7337, 0.4538], ["O", "1a", 0.3512, 0.1792, 0.462], ["O", "1a", 0.3409, 0.5302, 0.8608], ["O", "1a", 0.3467, 0.9951, 0.9], ["O", "1a", 0.6448, 0.0138, 0.1333], ["O", "1a", 0.6387, 0.8637, 0.5613], ["O", "1a", 0.7033, 0.4518, 0.0978], ["O", "1a", 0.7379, 0.3285, 0.534], ["O", "1a", 0.9775, 0.3071, 0.8151]], "relaxed_in": "r²SCAN+U (U = 1.7 eV on Mn)", "starting_structure": "a calculated one from the Materials Project"}, "values": {"electron_mass_mₑ": 1.0, "electron_masses_by_direction_mₑ": {"at 2° from [11−1]": 0.7, "at 9° from [011]": 0.94, "at 18° from [1−10]": 2.3}, "electron_density_of_states_mass_mₑ": 1.1, "effective_density_of_conduction_states_at_300_K_per_cm3": 2.7e+19, "conduction_bottom_at": "Γ", "distance_to_the_next_conduction_band_of_its_spin_eV": 1.33, "distance_to_the_conduction_bottom_of_the_other_spin_eV": 0.01, "hole_mass_mₑ": 8.3, "hole_masses_by_direction_mₑ": {"at 22° from [110]": 5.9, "at 21° from [1−1−1]": 6.6, "at 8° from [1−11]": 26}, "hole_density_of_states_mass_mₑ": 6.9, "effective_density_of_valence_states_at_300_K_per_cm3": 4.5e+20, "valence_top_at": "zone-boundary point k = (0, 0.5, 0.5)", "distance_to_the_next_valence_band_of_its_spin_eV": 0.22, "distance_to_the_valence_top_of_the_other_spin_eV": 0.28}, "ground_state": {"method": "r²SCAN+U", "program": "dft", "energy_above_hull_meV_per_atom": 130, "magnetic_order": "ferrimagnetic"}, "notes_on_the_results": {"notes": ["The remaining notes are on the crystal's structure and ground state.", "The crystal's relaxation moved far from the starting structure.", "Another structure of this formula, one from the Materials Project in space group P1 too but with its atoms arranged differently, lies 12 meV per atom below the crystal.", "Its opposed Mn moments are equal, as in an antiferromagnet, and it counts as ferrimagnetic only because no symmetry relates their sites."], "on_the_method": {"known_error": "We have no test on magnets or on bands as narrow as its holes', whose masses depend strongly on the functional and the U, and whose real carriers often hop as small polarons."}}, "run_times": {"this_property": ["r²SCAN+U single point with band energies, 5 runs (19 atoms, 168 k-points, spin-polarised): from 55 s (bands at 296 k-points) to 2.1 min (bands at 320 k-points) on 16 vCPUs (AMD EPYC), summing to 8.1 min.", "BoltzTraP2, band interpolation and Boltzmann transport (19 atoms, 5 bands, 639 irreducible k-points): 13 s on 4 vCPUs (AMD EPYC).", "Together these used 2.2 vCPU-hours."]}}